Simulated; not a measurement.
{"formula": "PbTiO3", "space_group": "P2/c", "property": "surface energy and band edges", "of": {"face": "(0 1 0)", "termination": "Pb, with 2 O at 1.61 Å and Ti at 2.60 Å beneath it as cut"}, "method": {"name": "r²SCAN on a slab, with HSE06 for the band edges that are marked so", "program": "dft", "known_error": "In our tests on ten faces, ionisation energies were on average 0.4 eV off in HSE06 and 0.8 in r²SCAN, and up to 1.1 and 1.7 too low (MgO), and seven faces' affinities 0.3 and 0.4 eV off on average, and up to 0.9 and 1.2; the surface energy is untested."}, "notes": ["The cut isn't flat, but goes round some atoms.", "The cut breaks 12.1 Pb–O (2.49 Å) bonds per nm², for the two new faces together.", "The slab is bare and stoichiometric. A learned potential (PET-OMat) chose its cut and starting positions, from which r²SCAN relaxed it, with its middle held. A reconstruction may have been missed.", "The remaining notes are on the crystal's structure and ground state.", "In a wide-gap oxide of Ti, V, Nb, Ta, Mo or W, the gap in r²SCAN is typically 0 to 15% below the measured edge of absorption, by our tests.", "With spin–orbit coupling a gap in r²SCAN is usually too narrow, so it needn't be nearer the real one than the gap without."], "caution": "Some of these results are doubtful; see the notes after them.", "structure": {"cell": {"a": 5.68, "b": 5.169, "c": 6.022, "beta": 105.38}, "sites": [["Pb", "2e", 0, 0.2089, 0.25], ["Ti", "2f", 0.5, 0.706, 0.25], ["O", "2b", 0.5, 0.5, 0], ["O", "4g", 0.2293, 0.1032, 0.6521]], "relaxed_in": "r²SCAN", "starting_structure": "a calculated one from the Alexandria database", "slab": {"atoms": 40, "thickness_A": 20.7, "surface_cell": {"a": 5.68, "b": 6.02, "gamma": 105.4}}}, "values": {"surface_energy_J_per_m2": 0.54, "ionisation_energy_eV": 5.27, "electron_affinity_eV": 2.13, "ionisation_energy_hse06_eV": 5.68, "electron_affinity_hse06_eV": 1.78, "gap_at_face_eV": 3.14, "tensile_surface_stress_averaged_over_directions_N_per_m": 0.3, "outer_atoms_move_out_from_slab_middle_A": {"Pb": -1.36}}, "measured": ["Measured on PbTiO3 (P4mm): ionisation energy 6.9 eV (valence band maximum relative to vacuum)."], "ground_state": {"method": "r²SCAN", "program": "dft", "energy_above_hull_meV_per_atom": 52, "magnetic_order": "none"}, "notes_on_the_results": {"notes": ["Relaxing moves Pb atoms by up to 2.4 Å, so the values are of a face that has rearranged, and may no longer end as it was cut.", "The values leave out spin–orbit coupling, which takes the crystal's gap from 3.14 to 3.03 eV, and can move both band edges.", "The remaining notes are on the crystal's structure and ground state.", "The crystal's relaxation began in space group C2/c with 20 atoms in the primitive cell, and ended within 0.03 Å of the higher symmetry of space group P2/c.", "The crystal lies 52 meV per atom above another structure of this formula, a measured one (COD 2107521) in space group P4mm."]}, "run_times": {"this_property": ["The learned potential PET-OMat, first guess at the structure, which DFT may not use (10 atoms): 8 s on 4 vCPUs (AMD EPYC).", "The learned potential PET-OMat, screening and relaxations of candidate slabs, 3 runs (at most 128 atoms): from 65 s (1 face) to 9.7 min (13 faces) on 16 vCPUs (AMD EPYC), summing to 12 min.", "r²SCAN relaxation in a fixed cell, 6 runs (cell with vacuum): from 17 s (40 atoms, 12 k-points, 3 steps) to 75 s (40 atoms, 9 k-points, 9 steps) on 16 vCPUs, summing to 4.4 min.", "r²SCAN single point, 6 runs (cell with vacuum): from 14 s to 34 s (both of those: 40 atoms, 16 k-points) on 16 vCPUs, summing to 2.4 min.", "r²SCAN single point, 6 runs: from 9 s (10 atoms, 80 k-points) to 33 s (30 atoms, 6 k-points, cell with vacuum) on 4 vCPUs (Intel Xeon), summing to 2.0 min.", "r²SCAN single point with band energies, 3 runs (cell with vacuum): from 39 s to 58 s (both of those: 40 atoms, 16 k-points, bands at 29 k-points) on 16 vCPUs (Intel Xeon), summing to 2.4 min.", "r²SCAN single point with band energies, 2 runs (10 atoms, bands at 1 k-point): 6 s (30 k-points) and 7 s (40 k-points) on 4 vCPUs (Intel Xeon).", "HSE06 single point with band energies (10 atoms, 30 k-points, bands at 3 k-points): 13 s on 16 vCPUs (AMD EPYC).", "HSE06 single point, 3 runs (30 atoms, cell with vacuum): from 28 s (4 k-points) to 75 s (6 k-points) on 16 vCPUs (Intel Xeon), summing to 2.5 min.", "Together these used 6.5 vCPU-hours.", "These runs were for 3 cuts of its faces together."]}}